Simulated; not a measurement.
{"formula": "Ba4Rh", "space_group": "P2/m", "property": "plasma frequency and Fermi velocity", "method": {"name": "r²SCAN+rVV10", "program": "The DFT code and BoltzTraP2 26.3.1", "known_error": "In our tests on 28 metals, its plasma frequencies missed the measured ones by 13% in the median and were mostly too high, most of all in the magnets Fe and FeSn, at 1.7 and 2.6 times the measured."}, "notes": ["BoltzTraP2 interpolated the bands from 241 irreducible k-points. The sums over the Fermi surface are at 300 K, without spin–orbit coupling. The plasma frequency is Drude's, unscreened. All electrons are taken to have one mean free path λ, which isn't calculated. Correlations that make electrons heavier are left out.", "These are the figures of the magnetic order that is given, and can change much with that order."], "caution": "The crystal's structure or ground state is in some doubt; see the notes after the results.", "structure": {"cell": {"a": 7.575, "b": 4.557, "c": 7.612, "beta": 73.15}, "sites": [["Ba", "2m", 0.2441, 0, 0.2424], ["Ba", "2n", 0.2295, 0.5, 0.7715], ["Rh", "1a", 0, 0, 0]], "relaxed_in": "r²SCAN+rVV10", "starting_structure": "a calculated one from the Open Quantum Materials Database"}, "values": {"plasma_frequency_eV": 2.63, "rms_fermi_velocity_1e5_m_per_s": 4.15, "resistivity_times_mean_free_path_1e-16_ohm_m2": 30.6, "lowest_plasma_frequency_eV": 2.43, "highest_plasma_frequency_eV": 2.77, "resistivity_times_mean_free_path_along_best_axis_1e-16_ohm_m2": 28.0, "resistivity_times_mean_free_path_along_worst_axis_1e-16_ohm_m2": 35.5, "spin_polarisation_of_current_percent": -9}, "ground_state": {"method": "r²SCAN+rVV10", "program": "dft", "energy_above_hull_meV_per_atom": null, "magnetic_order": "ferrimagnetic", "kind_of_order_is_decided_in_this_method": false}, "notes_on_the_results": {"notes": ["The plasma frequency is 2.77 eV at 5° from the normal to the bc plane, 2.67 at 5° from c and 2.43 along b, with a root mean square of 2.63.", "The resistivity times λ is 28.0 × 10⁻¹⁶ Ω m² at 4° from a, 29.4 at 4° from the normal to the ab plane and 35.5 along b, with a harmonic mean of 30.6.", "The mean plasma frequency is 1.78 eV for the majority spin and 1.94 eV for the minority spin, which add in squares. In these sums the two spins have 0.39 and 0.38 states per eV and atom, with root-mean-square velocities of 3.95 and 4.35 × 10⁵ m/s. With one relaxation time, the current's spin polarisation is 9%, in favour of the minority spin.", "The remaining notes are on the crystal's structure and ground state.", "The crystal's relaxation moved far from the starting structure.", "The crystal's structure is within 0.1 Å of space group Cmmm.", "The magnetic order is undecided, since the lowest states are too close to rank with confidence. The spin density's absolute value adds up to 1.20 μB per formula unit, and the moments within atomic spheres, without their signs, to 0.01. Before it's relaxed, this state lies 5.2 meV per atom below the one without spin, and 4.4 on a finer k-mesh. DFT often gives a metal weak moments that the real one lacks, so this one's may not be real.", "The energy above the hull has no value, since the competing phases weren't searched for spins that no one atom holds, which could lower them too."]}, "run_times": {"this_property": ["r²SCAN+rVV10 single point with band energies, 3 runs (5 atoms, 336 k-points, spin-polarised): from 2.0 min (bands at 90 k-points) to 5.9 min (bands at 241 k-points) on 4 vCPUs (Intel Xeon), summing to 12 min.", "BoltzTraP2, band interpolation and Boltzmann transport, 2 runs (5 atoms, 6 bands): 4 s (90 irreducible k-points) and 4 s (241 irreducible k-points) on 4 vCPUs (AMD EPYC).", "Together these used 47 vCPU-minutes."]}}